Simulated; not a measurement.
{"formula": "Ba3NbO6", "space_group": "P1", "property": "surface energy and band edges", "of": {"face": "(0 0 1)", "terminations": ["half a plane of O, with Ba at 0.95 Å beneath it as cut", "half a plane of O, with Ba at 0.56 Å beneath it as cut"]}, "method": {"name": "r²SCAN on a slab", "program": "dft"}, "notes": ["Those differ slightly, which adds to the error of any difference between the runs, and can by itself fail a check.", "The cut leaves half of one plane on each side, and a face that ends in a whole plane can have very different values.", "The cut breaks 13.7 Ba–O (2.59 to 2.80 Å) and 1.5 Nb–O (2.15 Å) bonds per nm², for the two new faces together.", "The slab's two sides differ, so its energy and stress are their means, and any pair of numbers is in the order of the terminations.", "The slab is bare and stoichiometric. A learned potential (PET-OMat) chose its cut.", "The remaining notes are on the crystal's structure and ground state.", "Where the moments lie on non-metals, the gap in r²SCAN can be far narrower than a hybrid functional's.", "r²SCAN can choose the wrong magnetic order, or give one to a crystal that really has none."], "caution": "Some of these results are doubtful; see the notes after them.", "values": {"mean_surface_energy_J_per_m2": null, "ionisation_energy_eV": null, "electron_affinity_eV": null}, "structure": {"cell": {"a": 6.105, "b": 6.125, "c": 6.422, "alpha": 61.35, "beta": 61.5, "gamma": 61.22}, "sites": [["Ba", "1a", 0, 0, 0], ["Ba", "1a", 0.2155, 0.2688, 0.2811], ["Ba", "1a", 0.4578, 0.5027, 0.5597], ["Nb", "1a", 0.7297, 0.7628, 0.754], ["O", "1a", 0.4335, 0.9141, 0.6162], ["O", "1a", 0.4518, 0.6162, 0.1041], ["O", "1a", 0.5121, 0.0171, 0.9593], ["O", "1a", 0.8624, 0.4571, 0.6536], ["O", "1a", 0.9048, -0.0029, 0.4729], ["O", "1a", 0.9976, 0.594, 0.9234]], "relaxed_in": "r²SCAN", "starting_structure": "a calculated one from the Alexandria database", "slab": {"atoms": 60, "thickness_A": 16.0, "surface_cell": {"a": 6.23, "b": 10.53, "gamma": 90.2}}}, "ground_state": {"method": "r²SCAN", "program": "dft", "energy_above_hull_meV_per_atom": 93, "magnetic_order": "ferromagnetic", "kind_of_order_is_decided_in_this_method": false}, "notes_on_the_results": {"notes": ["As cut, the slab has an electric field inside, from a polar cut or from charge that passes between its sides, and it wasn't relaxed. Another termination of this face needn't have one. Such a field tilts a slab's levels, and makes its energy depend on its thickness. So its figures are unreliable, and none is given as a value.", "The remaining notes are on the crystal's structure and ground state.", "The magnetic order is undecided, since the lowest states are too close to rank with confidence.", "The gap depends on the order: in r²SCAN and on the same k-points, another state, with opposed spins and no net moment, has a gap that is 0.05 eV wider."], "on_the_method": {"known_error": "None applies, since it gives no value."}}, "run_times": {"this_property": ["The learned potential PET-OMat, first guess at the structure, which DFT may not use (10 atoms): 11 s on 4 vCPUs (AMD EPYC).", "The learned potential PET-OMat, screening and relaxations of candidate slabs, 6 runs (at most 96 atoms): from 81 s (1 face) to 4.4 min (12 faces) on 16 vCPUs, summing to 13 min.", "r²SCAN single point, 35 runs (spin-polarised): from 9 s (20 atoms, 40 k-points) to 19 min (80 atoms, 54 k-points, cell with vacuum) on 16 vCPUs, summing to 2.4 h.", "r²SCAN single point, 3 runs (spin-polarised, cell with vacuum): from 13 min (100 atoms, 45 k-points) to 19 min (120 atoms, 35 k-points) on 32 vCPUs (AMD EPYC), summing to 47 min.", "r²SCAN single point, 3 runs (10 atoms, 80 k-points, spin-polarised): 24 to 27 s each on 4 vCPUs (AMD EPYC), summing to 75 s.", "r²SCAN relaxation in a fixed cell, 7 runs (spin-polarised, cell with vacuum): from 65 s (40 atoms, 6 k-points, 8 steps) to 21 min (100 atoms, 8 k-points, 25 steps) on 16 vCPUs (AMD EPYC), summing to 59 min.", "r²SCAN single point, 2 runs (spin-polarised): 4 s (20 atoms, 120 k-points) and 6 s (10 atoms, 1,323 k-points) on one H100 GPU.", "r²SCAN single point with band energies, 3 runs (spin-polarised, cell with vacuum): from 10 min (120 atoms, 12 k-points, bands at 17 k-points) to 12 min (60 atoms, 63 k-points, bands at 20 k-points) on 16 vCPUs (AMD EPYC), summing to 34 min.", "r²SCAN single point with band energies (10 atoms, 48 k-points, bands at 1 k-point, spin-polarised): 22 s on 4 vCPUs (AMD EPYC).", "HSE06 single point with band energies (10 atoms, 48 k-points, bands at 7 k-points, spin-polarised): 3.0 min on 16 vCPUs (AMD EPYC).", "HSE06 single point (40 atoms, 12 k-points, spin-polarised, cell with vacuum): 5.9 min on 16 vCPUs (AMD EPYC).", "r²SCAN single point, 2 runs (40 atoms, spin-polarised, cell with vacuum): 2.9 min (16 k-points) and 14 min (81 k-points) on 16 vCPUs (AMD EPYC).", "Together these used 99 vCPU-hours and 10 s of an H100.", "These runs were for 10 cuts of its faces together."]}}